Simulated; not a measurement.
{"formula": "CoBr2", "space_group": "P-3m1", "property": "relaxed structure and ground state", "method": {"name": "BLYP", "program": "dft", "in_general": "The crystal is relaxed with density functional theory in a plane-wave PAW code, using BLYP, a GGA functional, with spin. DFT starts from a learned potential's guess (PET-MAD or PET-OMat) where that lies near the starting structure, and from the starting structure too where the guess goes far. A few collinear magnetic orders are tried wherever a moment survives, and the relaxation keeps the starting symmetry unless such an order lowers it. All this is at 0 K, for perfectly ordered crystals, without zero-point energy, spin–orbit coupling, a Hubbard U or long-range dispersion forces."}, "caution": "Some of these results are doubtful; see the notes after them.", "structure": {"cell": {"a": 3.868, "c": 10.699}, "sites": [["Co", "1a", 0, 0, 0], ["Br", "2d", "1/3", "2/3", 0.1329]], "relaxed_in": "BLYP", "starting_structure": "a calculated one from the Materials Project", "before_relaxation": {"space_group": "P-3m1", "cell": {"a": 3.743, "c": 6.413}, "sites": [["Co", "1a", 0, 0, 0], ["Br", "2d", "1/3", "2/3", 0.222]]}}, "values": {"volume_Å3_per_atom": 46.2, "density_g_per_cm3": 2.62, "formation_energy_eV_per_atom": -0.378, "band_gap_eV": 0.46, "least_direct_gap_eV": 0.5, "magnetic_order": "antiferromagnetic", "net_spin_moment_μB_per_formula_unit": 0.0, "largest_atomic_spin_moment_μB": 2.45}, "notes_on_the_results": {"notes": ["Relaxed CoBr₂: space group P-3m1, 3 atoms in the primitive cell, 46.20 Å³ per atom, 2.62 g/cm³", "Neighbours: Co has 6 Br at 2.65 Å [CoBr₆ octahedron, angles 86 to 94°]. Br has 3 Co at 2.65 Å. The shortest Co–Co distance is 3.87 Å.", "The strongest bonds, judged by their lengths, form layers.", "DFT ends in this structure from a learned potential's guess, which lay near the starting structure.", "Formation energy: −0.378 eV per atom, from ferromagnetic hcp Co (space group P6_3/mmc) and solid Br₂ (space group Cmce).", "Magnetism: antiferromagnetic, with no net moment. Spins are opposed in 2/3 of the Co–Co pairs at 3.87 Å. The moments within atomic spheres, whose radii are about 0.4 of each atom's shortest bond and so grow with it, are Co ±2.45, Br ±0.05 μB.", "This is the lowest state found from ten collinear starts. On the structure relaxed from parallel spins, rougher runs with fewer k-points give the states these energies in meV per Co, by the share of Co–Co pairs that are opposed: this order (2/3 at 3.86 Å, 1/3 at 6.69 Å and all at 10.69 Å), −3.2; none at 3.86 Å, none at 6.69 Å and all at 10.69 Å, 0.0; parallel, 0; 2/3 at 3.86 Å, 2/3 at 6.69 Å and all at 10.69 Å, +2.3. With each relaxed and with the full k-points, this state lies 4.1 meV per Co below parallel spins. The list leaves out further states, from +2.4 up.", "This order strains the crystal by up to 0.2% and shifts atoms by up to 0.01 Å, which is averaged out in the structure above.", "Band gap (BLYP): 0.46 eV, indirect. The least direct gap is 0.50 eV. That is in the zone of the magnetic cell, which is 4 times as large as the crystal's primitive cell and folds its bands."], "on_the_method": {"caveats": ["Its layers, chains or molecules are all but unbound in this functional, so its volume probably depends on where the relaxation stopped."]}}, "run_times": {"this_calculation": ["BLYP single point, 14 runs: from 2 s (3 atoms, 144 k-points, light settings) to 53 s (6 atoms, 144 k-points, spin-polarised, light settings) on 4 vCPUs (Intel Xeon), summing to 3.2 min.", "BLYP relaxation, unconverged (3 atoms, 288 k-points, spin-polarised, 30 steps): 2.1 min on 4 vCPUs (Intel Xeon).", "BLYP relaxation, 3 runs (3 atoms, spin-polarised): from 8 s (144 k-points, 2 steps) to 78 s (576 k-points, 11 steps) on 4 vCPUs (Intel Xeon), summing to 2.5 min.", "BLYP relaxation, 3 runs (spin-polarised): from 35 s (12 atoms, 144 k-points, 2 steps) to 1.9 min (6 atoms, 288 k-points, 11 steps) on 16 vCPUs (Intel Xeon), summing to 4.0 min.", "BLYP single point with band energies, 2 runs (12 atoms, 144 k-points, spin-polarised): 37 s (bands at 37 k-points) and 78 s (bands at 94 k-points) on 16 vCPUs (Intel Xeon).", "Together these used 2.1 vCPU-hours."]}}